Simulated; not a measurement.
{"formula": "RbTl3Br6", "space_group": "P2_1/c", "property": "orbital make-up of the electronic states", "method": {"name": "r²SCAN+rVV10, with Löwdin's projections of the states", "program": "our DFT code", "known_error": "In our tests on 61 crystals, our DFT code and VASP agreed within 0.05 eV on a centre and 1 point on a share nine times in ten, but another choice of orbitals often changes a share by 10 to 60% of itself, and typically moves a centre by 0.1 eV, or by 0.3 for an early metal's d and 0.7 for a metal's p."}, "notes": ["Our DFT code projects the states on free atoms' orbitals, made orthogonal by Löwdin's method, and our own script averages over energy, so counts and shares are approximate.", "A shell's centre is the mean energy of the middle 80% of its filled states, over all its element's atoms, and its marks are the means around their 10% and 90% points. Its count includes its share of the bonds, so a formally empty shell has one too.", "Energies are from the valence-band top, and states are counted down to −17 eV. A shell may have gaps between its marks, so its centre is a mean and needn't be a level. Weight in a distant band can pull a mark far out, and the centre too.", "The shares of the highest filled and the lowest empty state are means over any states that are degenerate with them. Those within 0.3 eV can differ, since a flatter band nearby can outweigh that state.", "The rest of the states lies in shells that aren't named, such as most elements' outer s, or in no orbital, as between the atoms. Most metals' empty p shells aren't projected on, so their neighbours' counts and shares take in part of that weight.", "These states are calculated without spin–orbit coupling, which would split Br 4p, Rb 4p and Tl 6p.", "The remaining notes are on the crystal's structure and ground state.", "The gap of a halide in r²SCAN+rVV10 is typically 25 to 35% too narrow, by our tests."], "values": {"filled_shells": {"Rb 4p": {"electrons_per_atom": 6.0, "centre_eV": -9.54, "lower_mark_eV": -9.6, "upper_mark_eV": -9.5}, "Tl 6s": {"electrons_per_atom": 1.7, "centre_eV": -3.83, "lower_mark_eV": -6.0, "upper_mark_eV": -0.3}, "Tl 6p": {"electrons_per_atom": 1.0, "centre_eV": null, "lower_mark_eV": null, "upper_mark_eV": -1.2}, "Br 4p": {"electrons_per_atom": 5.4, "centre_eV": -1.39, "lower_mark_eV": -3.3, "upper_mark_eV": -0.5}}, "shares_within_0.3_eV_of_the_valence_band_top_percent": {"Br 4p": 71, "Tl 6s": 26, "Tl 6p": 2, "the rest": 1}, "shares_within_0.3_eV_of_the_conduction_band_bottom_percent": {"Br 4p": 52, "Tl 6s": 40, "Tl 6p": 3, "the rest": 5}, "shares_of_the_highest_filled_state_percent": {"Br 4p": 69, "Tl 6s": 28, "Tl 6p": 2, "the rest": 1}, "shares_of_the_lowest_empty_state_percent": {"Br 4p": 51, "Tl 6s": 40, "Tl 6p": 4, "the rest": 5}}, "structure": {"cell": {"a": 7.399, "b": 8.723, "c": 12.486, "beta": 120.08}, "sites": [["Rb", "2a", 0, 0, 0], ["Tl", "2d", 0.5, 0, 0.5], ["Tl", "4e", 0.1934, 0.0898, 0.7414], ["Br", "4e", 0.1434, 0.1549, 0.4587], ["Br", "4e", 0.2753, 0.7297, 0.4105], ["Br", "4e", 0.4282, 0.0804, 0.2691]], "relaxed_in": "r²SCAN+rVV10", "starting_structure": "a calculated one from the Alexandria database"}, "ground_state": {"method": "r²SCAN+rVV10", "program": "our DFT code", "energy_above_hull_meV_per_atom": 31, "magnetic_order": "none"}, "notes_on_the_results": {"notes": ["Part of Tl 6p lies far down, among the s bands, which pull its lower mark down to −13.9 eV, and can pull its centre too, which comes out at −4.79 eV, so neither is given as a value.", "The highest energy at which Rb 4p holds most of the states is −9.50 eV, and the next band begins 3.75 eV above that."]}, "run_times": {"this_property": ["Our DFT code, r²SCAN+rVV10 single point with density of states (20 atoms, 36 k-points, 280-point k-mesh for the density of states): 41 s on 16 vCPUs (AMD EPYC)."]}}